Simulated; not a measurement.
{"formula": "Ti7NiC5", "space_group": "Cmcm", "property": "orbital make-up of the electronic states", "method": {"name": "r²SCAN, with Löwdin's projections of the states", "program": "our DFT code", "known_error": "In our tests on 61 crystals, our DFT code and VASP agreed within 0.05 eV on a centre and 1 point on a share nine times in ten, but another choice of orbitals often changes a share by 10 to 60% of itself, and typically moves a centre by 0.1 eV, or by 0.3 for an early metal's d and 0.7 for a metal's p."}, "notes": ["Our DFT code projects the states on free atoms' orbitals, made orthogonal by Löwdin's method, and our own script averages over energy, so counts and shares are approximate.", "A shell's centre is the mean energy of the middle 80% of its filled states, over all its element's atoms, and its marks are the means around their 10% and 90% points. Its count includes its share of the bonds, so a formally empty shell has one too.", "Energies are from the Fermi level, and states are counted down to −12 eV, or −17 for Ti 3d and C 2p. A shell may have gaps between its marks, so its centre is a mean and needn't be a level. Weight in a distant band can pull a mark far out, and the centre too.", "Densities of states are of both spins, and are converged to about 5%, except beside narrow peaks and in dips. Those at the Fermi level are averaged over about 0.1 eV, so beside a steep edge they take in its tail.", "The rest of the states lies in shells that aren't named, such as most elements' outer s, or in no orbital, as between the atoms. Most metals' empty p shells aren't projected on, so their neighbours' counts and shares take in part of that weight."], "values": {"filled_shells": {"Ti 3d": {"electrons_per_atom": 2.8, "centre_eV": -2.59, "lower_mark_eV": null, "upper_mark_eV": -0.5}, "Ni 3d": {"electrons_per_atom": 8.8, "centre_eV": -2.46, "lower_mark_eV": -3.3, "upper_mark_eV": -1.6}, "C 2p": {"electrons_per_atom": 3.4, "centre_eV": -3.14, "lower_mark_eV": -4.8, "upper_mark_eV": -1.7}}, "states_at_the_fermi_level_per_eV_per_atom": 0.28, "mean_states_per_eV_per_atom_in_ranges_from_the_fermi_level": {"−1.5 to 0 eV": 0.38, "−0.3 to 0 eV": 0.33, "0 to 0.3 eV": 0.31, "0 to 1.5 eV": 0.43}, "shares_at_the_fermi_level_percent": {"Ti 3d": 72, "Ni 3d": 9, "C 2p": 9, "the rest": 10}, "states_at_the_fermi_level_per_eV_per_atom_of_its_element": {"Ti 3d": 0.38, "Ni 3d": 0.33, "C 2p": 0.064}}, "structure": {"cell": {"a": 3.076, "b": 10.209, "c": 18.801}, "sites": [["Ti", "4c", 0, 0.4723, 0.25], ["Ti", "8f", 0, 0.0888, 0.601], ["Ti", "8f", 0, 0.1754, 0.1658], ["Ti", "8f", 0, 0.3634, 0.534], ["Ni", "4c", 0, 0.7964, 0.25], ["C", "4a", 0, 0, 0], ["C", "8f", 0, 0.2739, 0.0705], ["C", "8f", 0, 0.4551, 0.6408]], "relaxed_in": "r²SCAN", "starting_structure": "a calculated one from the Alexandria database"}, "ground_state": {"method": "r²SCAN", "program": "our DFT code", "energy_above_hull_meV_per_atom": 23, "magnetic_order": "none"}, "notes_on_the_results": {"notes": ["Part of Ti 3d lies far down, among the s bands, which pull its lower mark down to −6.9 eV, so that isn't given as a value.", "Within 1.5 eV of the Fermi level the density of states, per eV and atom and averaged over about 0.1 eV, is highest (0.69) at −0.55 eV. It stays above half of that from −0.93 to −0.18 eV. Within 1.5 eV of the Fermi level it is lowest (0.19) at −1.20 eV."]}, "run_times": {"this_property": ["Our DFT code, r²SCAN single point with density of states (26 atoms, 432 k-points, 1,936-point k-mesh for the density of states): 4.2 min on 16 vCPUs (Intel Xeon)."]}}